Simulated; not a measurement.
{"formula": "IrGaAl4", "space_group": "I4_1/amd", "property": "relaxed structure and formation energy", "method": {"name": "r²SCAN", "program": "our DFT code", "known_error": "On alloys and other crystals with few anions or none in our tests, it missed measured formation enthalpies by 0.05 eV per atom and volumes by 1.5% on average. Its competing phases and elements may have used any of our builds. Put on one zero, their energies agreed within 0.13 meV per atom in nine of ten, but about one magnetic run in fifty ended in another state."}, "notes": ["A learned potential took the relaxation's first steps, and DFT finished it. No distortion of lower symmetry was looked for, except any that an order of spins or orbitals brings, so the crystal may be unstable against one.", "The values with spin–orbit coupling rest on a further run, with no atom moved. All the others leave it out.", "The hull is built from a list of measured and predicted phases of these elements, in the same method. Most of those were relaxed by a learned potential and then loosely by DFT, which in a few left the potential's cell as it was.", "In our tests the cohesive energies of 22 transition metals missed by 0.4 eV per atom on average, and a compound carries its elements' errors in proportion.", "The states at the Fermi level are averaged over about 0.1 eV.", "The formation energy is relative to fcc Ir, α-Ga and fcc Al.", "Our list of phases has no other structure of this formula, so none was compared."], "structure": {"origin_choice": 2, "cell": {"a": 5.962, "c": 11.786}, "sites": [["Ir", "4a", 0, 0.75, 0.125], ["Ga", "4b", 0, 0.25, 0.375], ["Al", "16f", 0.233, 0, 0]], "relaxed_in": "r²SCAN", "before_relaxation": {"source": "a calculated one from the Alexandria database", "space_group": "I4_1/amd", "origin_choice": 2, "cell": {"a": 6.016, "c": 11.856}, "sites": [["Ir", "4a", 0, 0.75, 0.125], ["Ga", "4b", 0, 0.25, 0.375], ["Al", "16f", 0.2329, 0, 0]]}}, "values": {"formation_energy_eV_per_atom": -0.487, "energy_above_hull_meV_per_atom": 14, "cohesive_energy_eV_per_atom": 4.54, "band_gap_eV": 0.0, "states_at_fermi_level_per_eV_per_atom": 0.31, "unenhanced_sommerfeld_coefficient_mJ_per_K2_per_mol_of_atoms": 0.73, "density_g_per_cm3": 5.86, "volume_Å3_per_atom": 17.46, "magnetic_order": "none", "formation_energy_with_spin_orbit_eV_per_atom": -0.483, "band_gap_with_spin_orbit_eV": 0.0, "states_at_fermi_level_with_spin_orbit_per_eV_per_atom": 0.3, "dimensions_of_bonding": 3, "is_polar": false, "nearest_neighbours_Å": {"Ir–Al": 2.51, "Ga–Al": 2.63}, "neighbours": {"Ir": "8 Al at 2.51 Å [cube]", "Ga": "8 Al at 2.63 Å [cube]", "Al": "2 Ir at 2.51 Å, 2 Ga at 2.63 Å and 6 Al at 2.78 to 3.18 Å"}, "lowest_mixture_of_other_formulas": [{"formula": "Ir2Al9", "space_group": "P2_1/c", "share_of_atoms": 0.611, "formation_energy_eV_per_atom": -0.549, "structure_is_from": "the Materials Project"}, {"formula": "IrAl3", "space_group": "P6_3/mmc", "share_of_atoms": 0.222, "formation_energy_eV_per_atom": -0.742, "structure_is_from": "the Materials Project"}, {"formula": "Ga", "share_of_atoms": 0.167}], "energy_above_that_mixture_meV_per_atom": 14}, "repeats": [{"of": "relaxation and ground state", "report": ["VASP relaxed IrGaAl₄ again in r²SCAN, from our DFT code's structure but with its own starting spins, with VASP's own PAW files and energies of the elements. Our DFT code's values are in brackets.", "It has space group I4_1/amd, with a = 5.957 Å (5.962 Å), c = 11.769 Å (11.786 Å), and no atom shifted by more than 0.004 Å within the cell.", "Formation energy: −0.491 eV per atom (−0.487).", "Volume: 17.40 Å³ per atom (17.46).", "Gap: 0.00 eV (0.00)."], "run_times": {"this_calculation": ["The learned potential PET-OMat, finite-difference Hessian to precondition DFT's relaxation (12 atoms): 8 s on 4 vCPUs (Intel Xeon)."]}}], "notes_on_the_results": {"notes": ["No moments survive from a start with parallel spins."]}, "run_times": {"relaxation_and_ground_state": ["The learned potential PET-MAD, first guess at the structure, which DFT may not use (12 atoms): 15 s on 4 vCPUs (Intel Xeon).", "Our DFT code, r²SCAN single point, 4 runs (12 atoms): from 7 s (147 k-points, light settings) to 15 s (432 k-points) on 4 vCPUs (AMD EPYC), summing to 45 s.", "Our DFT code, r²SCAN relaxation (12 atoms, 200 k-points, 5 steps): 7 s on 16 vCPUs (Intel Xeon).", "Our DFT code, r²SCAN single point with band energies (12 atoms, 200 k-points, bands at 112 k-points): 8 s on 16 vCPUs (AMD EPYC).", "Our DFT code, r²SCAN single point with density of states (12 atoms, 5×5×5 k-mesh, 10×10×10 k-mesh for the density of states): 6 s on 16 vCPUs (AMD EPYC).", "Our DFT code, r²SCAN+SOC single point with density of states (12 atoms, 5×5×5 k-mesh, 10×10×10 k-mesh for the density of states): 19 s on 16 vCPUs (AMD EPYC).", "Together these used 15 vCPU-minutes."]}}